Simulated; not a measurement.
{"title": "the first reaction of H• near the Si–Si back bond of (*O)(*Si)(*SiH)SiH, on Si(100)-(2×1), with one H on each dimer atom", "sort": "an etchant's first reaction at a bond", "process": "chemical etching, by neutral molecules or atoms in a vacuum, with no ions, light or solvent", "equation": "the surface + H(g) → H (on its neighbour Si41), with none of the surface's bonds parted", "notation": "A star marks an atom that is bound to the rest of the solid, a dot a dangling bond, and (g) one molecule or atom in the gas.", "surface": "Si(100)-(2×1), with one H on each dimer atom. An O atom was put into one of the reacting atom's bonds to the solid.", "molecules": ["H, hydrogen atom"], "method": {"slab": "The slab was cut from the bulk crystal, with 7 atomic layers and an H-capped back. The lowest 2 layers and their H are held. For this record DFT relaxed all but the 32 held atoms of the slab's 81 (Si₅₆H₂₄O), in a periodic cell of 10.87 by 10.87 Å at 90° (1.18 nm²) that is 25 Å high. The cell's sides and the held atoms' places were set beforehand, with our DFT code, another plane-wave PAW code.", "dft": "Plane-wave PAW DFT in VASP 6.6.1, with a cutoff of 500 eV, a 2×2 mesh of k-points shifted from Γ by 0.5 and 0.5 of a step, Gaussian smearing of 0.01 eV and a dipole correction. Each gas is one molecule in a box, at the same cutoff. The PAW datasets are VASP's H_GW, O_GW_new and Si, whose projectors are applied in real space on slabs. Structures were converged on r²SCAN+rVV10's own forces, to 0.03 eV/Å unless a doubt says otherwise, by our optimiser, in which a learned potential only chooses the next point. Each energy is then a single point from a fresh start, with its total moment held at a whole number. Where a closed shell on a slab had orbitals that polarise easily, or a narrow gap, a start with opposed moments was tried too, and a triplet if that won, if the gap was narrow or, in r²SCAN+rVV10, if one atom had filled and empty levels close together. A molecule with a small gap was tried at other total moments. Other methods began from r²SCAN+rVV10's moments, and on a slab kept an open shell's total. The lowest state is given, and that search can miss a lower one. The values in HSE06-D3(BJ), rev-vdW-DF2 and RPBE are such single points on r²SCAN+rVV10's structures, and not those methods' own minima or saddles. RPBE has no dispersion term, so can put a state that dispersion binds, as it does a large adsorbed molecule, far too high. Short launches in RPBE start each run, seed its spins, and print the charges of r²SCAN+rVV10's orbitals, which they then hold still. Their energies and forces, of which VASP can warn, aren't used. HSE06's exact exchange is on VASP's coarser grid (PRECFOCK = Fast), which by an estimate puts about 1% of such cases off by 0.02 to 0.05 eV, or over 10% of a small value.", "search": "Paths were searched with the potential PET-MAD (PET-MAD-S 1.6, learned from r²SCAN without spin), with D3(BJ) added. From 2 choices of reacting atoms it relaxed 80 poses with the bonds half made, tried to climb from 4 of them to saddles, and drove the bonds from 10 other starts, and found 7 paths, repeats included. The choices were of these sorts: at the reacting atom; at its neighbour. One of the lowest paths was then tried in DFT. A lower path, or another reaction altogether, may exist. Any barrier between the gas and the path's start wasn't searched for in DFT. Beside those counts, a second search from 26 new starts, with another learned potential, offered DFT no further path. Paths that begin after some other reaction were refused.", "clusters": "A value “on a cluster” is the slab's in HSE06-D3(BJ), plus the named method's less HSE06-D3(BJ)'s on H13Si5, which is cut from each structure around the reacting atoms, with H on its 10 cut bonds. A gas is its own cluster. Those runs are PySCF's, all-electron and scalar-relativistic (X2C), with density fitting and no counterpoise correction. The functionals are in x2c-TZVPPall with added diffuse functions, and the VV10 and rVV10 terms are evaluated on densities that were converged without them. CCSD(T) is on restricted Hartree–Fock orbitals in x2c-TZVPPall, with a frozen core, and without the empty natural orbitals that MP2 and HSE06 hardly fill. MP2 adds those orbitals and the step to x2c-QZVPPall with diffuse functions, without extrapolating. Whatever the cluster leaves out, such as most of a molecule's binding by dispersion, stays the hybrid's. As a test of the cut, the change from r²SCAN+rVV10 to HSE06-D3(BJ) in the reaction energy differs by 0.02 eV between cluster and slab, or 3% of that value. In six steps of deposition, ωB97M-V's values on a cluster lay a mean 0.07 eV (6%) from its values on the whole slab in our DFT code, mostly binding more, and 0.19 eV (25%) for one adsorption.", "zero_point_terms": "They are harmonic, from the vibrations of 8 atoms at and around the reacting bonds, with all the others held. DFT's are from central differences of 0.03 Å, which soften the turning of an X–H, so that a free H₂'s or HF's reads up to about 200i cm⁻¹. "}, "known_errors": ["For five abstractions of H from silanes and germane by H or Br atoms in the gas, whose measured activation energies are 0.03 to 0.22 eV, r²SCAN+rVV10 and HSE06-D3(BJ) gave no barrier, and CCSD(T) on r²SCAN+rVV10's paths was 67% too low, so all missed our mark. The highest step of one atom's removal didn't predict the measured activation energies of eight whole etches of Si and SiO₂, and missed our mark. Three of those, all by halogens or their atoms, had a stage for which no path to a stable product was found, and the other five were off by 0.8 eV on average (about 80%). These checks, and any counts of repeated searches, are from calculations in our DFT code, another code. The quickest 26 of 28 steps that were searched afresh in both codes had the same sort of outcome, though in one a search found only a part of the path. Their r²SCAN+rVV10 barriers and other energies differed by a mean 0.018 eV (under 2%), and by at most 0.05 eV but for two reaction energies (0.13 and 0.28 eV), whose searches probably found different products. The other 2 weren't compared.", "In a random 44 steps with a whole barrier, a harder search from another seed moved that by a mean 0.04 eV (3%), and lowered no highest saddle by over 0.05 eV, but in two it found only a barrier 0.3 or 0.5 eV (5 or 48%) higher. Of eight with a partial or stray path, it lowered one by 1.05 eV (75% of those barriers' mean). Of 11 with no barrier, it gave a saddle in one. ", "Energies are electronic ones, extrapolated to no smearing, with no zero-point, thermal or entropy terms and no spin–orbit coupling. They hold for this slab and coverage, and the slab's size wasn't varied for this case.", "Only this bond was searched, so the etchant may react more easily at another. "], "doubts": ["Semilocal DFT spreads an unpaired electron too widely, which usually lowers a radical's barriers, and can remove them.", "This is the flat monohydride, whereas a wafer that was last cleaned in HF is rougher and richer in H."], "reacting_bonds": {"mechanism_searched": "A search for the cleavage of just this bond found no path from the whole etchant and surface. So this one asked only for the radical's binding to either of its atoms, and the equation tells what followed.", "how_the_search_began": "at its neighbour", "bonds_to_form": ["Si41–H82"]}, "outcome": "No barrier was found along this path. DFT followed it downhill to the reacted state. It starts 0.06 eV below the reactants apart, with the gas's nearest atom 2.5 Å from one of the surface's.", "values": [{"quantity": "barrier from the path's start to its end", "definition": "No saddle was found, in r²SCAN+rVV10. The other methods didn't test that.", "eV": {"r²SCAN+rVV10": 0.0}}, {"quantity": "reaction energy", "definition": "The energy of the path's end less that of the reactants apart. It's negative where the step releases energy. The product is the minimum in which this path ends, and may not be the lowest.", "eV": {"r²SCAN+rVV10": -0.93, "CCSD(T) on a cluster": -0.67, "HSE06-D3(BJ)": -0.77, "rev-vdW-DF2": -1.06, "RPBE": -0.81, "ωB97M-V on a cluster": -0.7}, "agreement": "The slab's 3 methods with dispersion agree on the sign, and span 0.29 eV, or 31% of r²SCAN+rVV10's value. RPBE, without dispersion, has the same sign as r²SCAN+rVV10.", "zero_point_term_to_add_eV": {"r²SCAN+rVV10": 0.15}}], "states": {"about": "All of these are r²SCAN+rVV10's, unless a key names another method. An atom's number is its place in the cell, and a bonded neighbour is any atom within about 1.3 times the sum of the covalent radii, which at a saddle can be a mere contact. Energies count from the surface before the step, with any arriving gas far away. Stiff vibrations are the harmonic ones above 1300 cm⁻¹, of the atoms around the reacting bonds alone. An atom's moment is that within its Voronoi cell. A slab's gap and edges are those of the whole thin slab at its k-points, surface states and underside included, so they aren't the material's own. Those points omit Γ, so they can overstate even the slab's gap, and serve only to compare states. The dipole is the whole cell's, and is positive where its positive end is on top. Bader's charges are left out where their basins were doubtful, and on a slab with covalent bonds between like atoms, where their signs can mislead. Hirshfeld's are on another scale, and are usually several times smaller. ", "in_order": [{"state": "the surface before the step", "is": "a minimum", "stiff_vibrations_per_cm": [2156, 2174], "bonded_neighbours_Å": {"Si41": "Si50 2.33, Si37 2.33, Si49 2.34, Si34 2.39"}, "hirshfeld_charges_e": {"Si41": -0.01}, "gap_eV": {"r²SCAN+rVV10": 1.86, "HSE06-D3(BJ)": 2.29}, "band_edges_from_the_vacuum_eV": {"r²SCAN+rVV10": {"highest_filled": -5.34, "lowest_empty": -3.49}, "HSE06-D3(BJ)": {"highest_filled": -5.59, "lowest_empty": -3.31}}, "dipole_e_Å": 0.01}, {"state": "the arriving gas", "is": "an atom of H", "bonded_neighbours_Å": {"H82": "none"}, "hirshfeld_charges_e": {"H82": 0.0}, "moments_muB": {"molecule": 1.0, "H82": 1.0}}, {"state": "the path's start", "is": "no minimum, but the point from which DFT's free relaxation began, as the potential's search placed it", "energy_eV": -0.06, "lengths_Å": {"Si41–H82": 4.37}}, {"state": "the path's end", "is": "a minimum", "energy_eV": -0.93, "lengths_Å": {"Si41–H82": 1.55}, "stiff_vibrations_per_cm": [1770, 2154, 2170], "bonded_neighbours_Å": {"Si41": "H82 1.55, Si50 2.33, Si49 2.36, Si34 2.43, Si37 2.63", "H82": "Si41 1.55"}, "hirshfeld_charges_e": {"Si41": 0.0, "H82": -0.07}, "moments_muB": {"cell": 1.0, "Si37": 0.31, "H82": 0.17}, "gap_eV": {"r²SCAN+rVV10": 0.55, "HSE06-D3(BJ)": 0.88}, "dipole_e_Å": -0.03}]}, "structures": {"about": "Positions in Å of the reacting groups and the atoms that hold them, with the vacuum along +z. The minima and saddles are r²SCAN+rVV10's. The slab is periodic in its plane, so two bonded atoms may be printed a cell apart.", "the path's start": "Si34 2.72 8.14 12.50; Si37 5.47 5.43 12.22; Si41 4.23 6.74 13.71; Si49 3.58 5.10 15.25; Si50 6.00 7.66 14.93; H82 3.02 7.70 17.80", "the path's end": "Si34 2.74 8.14 12.44; Si37 5.43 5.45 12.28; Si41 4.09 6.90 14.03; Si49 3.64 4.98 15.33; Si50 6.07 7.67 14.99; H82 3.18 7.51 15.13"}, "run_times": ["relaxations with the learned potential PET-MAD and D3(BJ) (81 atoms): 64 s on 8 vCPUs (AMD EPYC).", "search for the step's paths with the learned potential PET-MAD and D3(BJ), 2 runs (82 atoms): 216 to 5,138 s each on 16 vCPUs (AMD EPYC).", "starts for a second search with the learned potential PET-MAD and D3(BJ), 2 runs (82 atoms): 109 to 125 s each on 8 vCPUs (AMD EPYC).", "searches for saddles and their ends with a learned potential, and not DFT, 2 runs (82 atoms): 19 to 96 s each on one shared H100.", "search for the lowest product with the learned potential PET-MAD and D3(BJ) (82 atoms): 171 s on 16 vCPUs (AMD EPYC).", "single points of a molecule or a capped cluster in HSE06-D3(BJ), ωB97M-V, r²SCAN+rVV10, in a triple-zeta basis, in PySCF, 3 runs (1 to 18 atoms): 7 to 270 s each on 8 vCPUs (Intel Xeon).", "CCSD(T) of a molecule or a capped cluster in a triple-zeta basis, with MP2 in a quadruple-zeta one, in PySCF, 2 runs (1 to 17 atoms): 4 to 149 s each on 8 vCPUs (AMD EPYC, Intel Xeon).", "CCSD(T) of a molecule or a capped cluster in a triple-zeta basis, with MP2 in a quadruple-zeta one, in PySCF (18 atoms): 551 s on 16 vCPUs (AMD EPYC).", "search for open lines to the bond with the learned potential PET-MAD and D3(BJ) (82 atoms): 252 s on 16 vCPUs (AMD EPYC).", "search for an intact product with the learned potential PET-MAD and D3(BJ) (82 atoms): 280 s on 16 vCPUs (AMD EPYC)."]}